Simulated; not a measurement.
{"formula": "K2ReBr2Cl4", "space_group": "C2/m", "property": "a calculation that gave no result", "of": {"calculation": "magnetocrystalline anisotropy", "settings": {"functional": "r2SCAN", "self-consistent": false}}, "method": {"name": "magnetocrystalline anisotropy, for the crystal as relaxed in r²SCAN+rVV10", "program": "dft"}, "notes": ["The remaining notes are on the crystal's structure and ground state.", "Without a U, the gap in r²SCAN+rVV10 of a compound with moments on an open d shell can be several times too narrow.", "With spin–orbit coupling a gap in r²SCAN+rVV10 is usually too narrow, so it needn't be nearer the real one than the gap without.", "The magnetic orders were compared without spin–orbit coupling, which is strong on Re, and can change which is lowest.", "r²SCAN+rVV10 can choose the wrong magnetic order, or give one to a crystal that really has none."], "structure": {"cell": {"a": 12.241, "b": 6.957, "c": 7.043, "beta": 124.94}, "sites": [["K", "4i", 0.2492, 0, 0.7693], ["Re", "2a", 0, 0, 0], ["Br", "4i", 0.2485, 0, 0.2964], ["Cl", "8j", 0.0235, 0.2393, 0.788]], "relaxed_in": "r²SCAN+rVV10", "starting_structure": "a calculated one from the Alexandria database"}, "ground_state": {"method": "r²SCAN+rVV10", "program": "dft", "energy_above_hull_meV_per_atom": 3, "magnetic_order": "antiferromagnetic"}, "notes_on_the_results": {"notes": ["The anisotropy is not settled, since second variation couldn't be solved, and self-consistent runs alone aren't made for an order of so low a symmetry. The finest k-mesh has 24 points, with a smearing of 0.05 eV."]}, "run_times": {"this_calculation": ["r²SCAN single point with force-theorem magnetic anisotropy, stopped by an error (18 atoms, 24 k-points, spin-polarised): 43 s on 16 vCPUs (Intel Xeon).", "r²SCAN single point (18 atoms, 24 k-points, spin-polarised): 54 s on 4 vCPUs (Intel Xeon).", "pymatgen, Ewald sums of magnetic dipoles: 1 s on 4 vCPUs (Intel Xeon).", "Together these used 15 vCPU-minutes."]}}